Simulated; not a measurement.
{"formula": "Mg4NiPt2", "space_group": "R-3m", "property": "optical response and colour of a metal", "method": {"name": "r²SCAN", "program": "dft", "known_error": "In our tests on 21 metals, its reflectance near 633 nm missed the measured one by 4 percentage points in the median, but by 19 to 28 in copper, TiN and AuAl₂, and in an earlier test by 38 in VN."}, "notes": ["The spectrum is that of independent particles, without local fields or spin–orbit coupling. The free electrons' damping isn't calculated, but taken as 0.1 eV. The transitions between bands are smeared by 0.1 eV, and their lifetimes, which would smooth peaks and dips, are left out.", "A reflectance is a flat surface's at normal incidence, and the colour is that of its mirror reflection in daylight. They and ε are means over polarisations. The film is free-standing and has that mean ε, and the sunlight is AM1.5G. The sphere is far smaller than the wavelength, and a value for a range is a mean over photon energy. The dip is the lowest clear local minimum from 390 to 750 nm, and its place is only rough.", "The lowest plasmon is taken as the first energy at which ε₁ rises through zero with an ε₂ under 2, or under 5 if that zero is sharp. The strongest peak of energy loss can lie far higher."], "values": {"unscreened_plasma_energy_of_free_electrons_eV": 4.94, "least_unscreened_plasma_energy_over_polarisations_eV": 4.44, "polarisation_of_plasmon_and_onset": "across c", "lowest_plasmon_eV": 6.92, "interband_onset_eV": null, "reflectance_percent": {"450 nm": 60, "550 nm": 56, "633 nm": 63, "650 nm": 66}, "permittivity_at_633_nm": {"ε1": -8.2, "ε2": 12}, "dip_in_reflectance": {"wavelength_nm": 550, "reflectance_percent": 55}, "interband_ε2": {"0.5 eV": 74, "0.75 eV": 69, "1 eV": 38, "1.25 eV": 28, "1.5 eV": 25, "2 eV": 12, "3 eV": 8.5, "5 eV": 3.9}, "plasmonic_quality_−ε1/ε2_at_633_nm": 0.66, "colour_CIELAB": {"L*": 81, "a*": 3, "b*": -2, "C*": 4}, "sunlight_absorbed_by_an_opaque_piece_percent": 32, "daylight_through_a_10_nm_film_percent": 30, "width_of_hyperbolic_range_eV": 0.0, "absorption_of_a_small_sphere_in_water_um2_per_um3": {"400 to 700 nm": 21, "700 to 1350 nm": 4.2}, "mean_interband_ε2_from_800_to_2500_nm": 46}, "structure": {"cell": {"a": 4.41, "c": 21.06}, "sites": [["Mg", "6c", 0, 0, 0.1278], ["Mg", "6c", 0, 0, 0.381], ["Ni", "3a", 0, 0, 0], ["Pt", "6c", 0, 0, 0.2556]], "relaxed_in": "r²SCAN", "starting_structure": "a calculated one from the Alexandria database"}, "ground_state": {"method": "r²SCAN", "program": "dft", "energy_above_hull_meV_per_atom": 55, "magnetic_order": "none"}, "notes_on_the_results": {"notes": ["The free electrons' plasma energy is 4.94 eV (5.2 across c and 4.4 along c). The plasmon is given for light polarised across c, where the crystal conducts best. With the transitions between bands, the lowest plasmon lies at 6.92 eV, where that polarisation's ε₁ rises through zero and ε₂, with the free electrons' part, is 1.7. By axis, the lowest plasmons are: 6.92 eV across c and 6.86 eV along c.", "Up to 8 eV, the mean ε₂ of the transitions between bands has a local peak of 84 at 0.6 eV. For light polarised across c, the ε₂ of the transitions between bands is already over 1 at 0.3 eV, the lowest energy that is looked at, so no onset is given. A clear window, in which it stays under 1 just above the plasmon, is looked for only where the plasmon lies under 5 eV.", "At 633 nm, depending on the polarisation, it reflects 66% across c and 57% along c, a contrast of 9 points.", "The absorption of a small sphere of it in water has no strong, clear peak between 0.5 and 5 eV, but rises to 123 μm² per μm³ by 5 eV. The sphere's plasmon needs ε₁ near −3.5 and a small ε₂.", "From 6.86 eV to 6.92 eV, ε₁ is negative for one polarisation and positive for another. But to count as hyperbolic it has to be larger in size than ε₂ in both, and no such range is 0.05 eV wide. Within that stretch it comes nearest at 6.89 eV, where ε is −0.07 + 1.7i across c and 0.06 + 1.8i along c."]}, "run_times": {"this_property": ["r²SCAN single point with independent-particle optics (7 atoms, 500 k-points, 100 bands, k·p interpolation between the k-points): 65 s on 4 vCPUs (AMD EPYC)."]}}